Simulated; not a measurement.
{"formula": "NiRhSe6", "space_group": "P-1", "property": "a calculation that gave no result", "of": {"calculation": "magnetocrystalline anisotropy", "settings": {"functional": "r2SCAN", "self-consistent": false}}, "method": {"name": "magnetocrystalline anisotropy, for the crystal as relaxed in r²SCAN", "program": "dft"}, "notes": ["The remaining notes are on the crystal's structure and ground state.", "r²SCAN can choose the wrong magnetic order, or give one to a crystal that really has none."], "caution": "The crystal's structure or ground state is in some doubt; see the notes after the results.", "structure": {"cell": {"a": 5.79, "b": 5.815, "c": 5.981, "alpha": 100.57, "beta": 110.82, "gamma": 91.37}, "sites": [["Ni", "1a", 0, 0, 0], ["Rh", "1e", 0.5, 0.5, 0], ["Se", "2i", 0.0643, 0.3411, 0.8799], ["Se", "2i", 0.3215, 0.8622, 0.8794], ["Se", "2i", 0.4433, 0.3425, 0.5658]], "relaxed_in": "r²SCAN", "starting_structure": "a calculated one from the Alexandria database"}, "ground_state": {"method": "r²SCAN", "program": "dft", "energy_above_hull_meV_per_atom": 83, "magnetic_order": "antiferromagnetic"}, "notes_on_the_results": {"notes": ["The anisotropy is not settled, since second variation couldn't be solved, and self-consistent runs alone aren't made for an order of so low a symmetry. The finest k-mesh has 60 points, with a smearing of 0.05 eV.", "The remaining notes are on the crystal's structure and ground state.", "In r²SCAN, a gap as narrow as this crystal's is often half the real one, or less."]}, "run_times": {"this_calculation": ["r²SCAN single point with force-theorem magnetic anisotropy, stopped by an error (16 atoms, 60 k-points, spin-polarised): 2.9 min on 16 vCPUs (Intel Xeon).", "r²SCAN single point (16 atoms, 60 k-points, spin-polarised): 24 s on 16 vCPUs (Intel Xeon).", "pymatgen, Ewald sums of magnetic dipoles: 1 s on 4 vCPUs (AMD EPYC).", "Together these used 53 vCPU-minutes."]}}